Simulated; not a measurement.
{"formula": "MgTi2", "space_group": "Cmcm", "property": "plasma frequency and Fermi velocity", "method": {"name": "r²SCAN", "program": "The DFT code and BoltzTraP2 26.3.1", "known_error": "In our tests on 28 metals, its plasma frequencies missed the measured ones by 13% in the median and were mostly too high, most of all in the magnets Fe and FeSn, at 1.7 and 2.6 times the measured."}, "notes": ["BoltzTraP2 interpolated the bands from 648 irreducible k-points. The sums over the Fermi surface are at 300 K, without spin–orbit coupling. The plasma frequency is Drude's, unscreened. All electrons are taken to have one mean free path λ, which isn't calculated. Correlations that make electrons heavier are left out.", "These are the figures of the magnetic order that is given, and can change much with that order.", "The remaining notes are on the crystal's structure and ground state.", "r²SCAN can give a metal moments that are too large, or that the real one lacks, and can choose the wrong order."], "caution": "The crystal's structure or ground state is in some doubt; see the notes after the results.", "structure": {"cell": {"a": 2.877, "b": 16.264, "c": 4.829}, "sites": [["Mg", "4c", 0, 0.0507, 0.25], ["Ti", "4c", 0, 0.3709, 0.25], ["Ti", "4c", 0, 0.7212, 0.25]], "relaxed_in": "r²SCAN", "starting_structure": "a calculated one from the Open Quantum Materials Database"}, "values": {"plasma_frequency_eV": 1.28, "rms_fermi_velocity_1e5_m_per_s": 1.79, "resistivity_times_mean_free_path_1e-16_ohm_m2": 57.9, "lowest_plasma_frequency_eV": 1.01, "highest_plasma_frequency_eV": 1.44, "resistivity_times_mean_free_path_along_best_axis_1e-16_ohm_m2": 48.1, "resistivity_times_mean_free_path_along_worst_axis_1e-16_ohm_m2": 81.3}, "ground_state": {"method": "r²SCAN", "program": "dft", "energy_above_hull_meV_per_atom": 71, "magnetic_order": "antiferromagnetic"}, "notes_on_the_results": {"notes": ["The plasma frequency is 1.44 eV along c, 1.36 along a and 1.01 along b, with a root mean square of 1.28. On their own k-mesh, these sums have 0.37 states per eV and atom at the Fermi level.", "The resistivity times λ is 48.1 × 10⁻¹⁶ Ω m² along c, 53.3 along a and 81.3 along b, with a harmonic mean of 57.9.", "The remaining notes are on the crystal's structure and ground state.", "Another structure of this formula, one built by analogy with a form of Ti₂Zn, in space group I4/mmm, lies 39 meV per atom below the crystal.", "In its magnetic order, a distortion shifts atoms by up to 0.02 Å, which is averaged out in the structure that is given."]}, "run_times": {"this_property": ["r²SCAN single point with band energies, 5 runs (12 atoms, 480 k-points, spin-polarised): from 19 s (bands at 111 k-points) to 48 s (bands at 648 k-points) on 16 vCPUs, summing to 2.8 min.", "BoltzTraP2, band interpolation and Boltzmann transport, 3 runs (12 atoms, 16 bands): from 5 s (111 irreducible k-points) to 7 s (648 irreducible k-points) on 4 vCPUs (AMD EPYC), summing to 17 s.", "Together these used 46 vCPU-minutes."]}}